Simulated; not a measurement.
{"formula": "FePdAs", "space_group": "P2_1/m", "property": "electric field gradients and quadrupole couplings", "method": {"name": "r²SCAN", "program": "dft", "known_error": "In our tests on 74 crystals, none a known magnet or with a U, 83 quadrupole couplings lay typically 10% from the measured ones, but small ones can be far off, and in four salts with nearly degenerate d orbitals Fe's Mössbauer splittings were mostly 1.6 to 3 times too large."}, "notes": ["The gradients are for atoms at rest. Vzz is the tensor's principal value of largest size. A coupling is the size of eQVzz/h, for the isotope's tabulated quadrupole moment Q (Stone, IAEA, INDC(NDS)-0833, 2021).", "The gradients are those of the magnetic state, whose order, uneven filling of the orbitals or slight distortion can give a site a gradient or an asymmetry that the structure's symmetry forbids. Where it makes a site's atoms differ, the largest is given. An NQR line leaves out the hyperfine field of that order, which would split it.", "The remaining notes are on the crystal's structure and ground state.", "r²SCAN puts the magnetic metals Cr, Fe and Co too low in energy beside many of their compounds, so one that has been made can seem unstable, most of all where that element is among its competing phases.", "In square sheets of Fe in tetrahedra, r²SCAN gives moments that are too large, and often a gap. Real crystals with such sheets are mostly metals, with smaller moments or, as in FeSe and LiFeAs, no magnetic order.", "r²SCAN can give a metal moments that are too large, or that the real one lacks, and can choose the wrong order."], "caution": "Some of these results are doubtful; see the notes after them.", "values": {"sites": {"Fe": {"Vzz_1e21_V_per_m2": 2.34, "asymmetry": 0.39}, "Pd": {"Vzz_1e21_V_per_m2": null}, "As": {"Vzz_1e21_V_per_m2": -4.5, "asymmetry": 0.25, "Vzz_axis": "along c (towards a neighbouring Pd)", "isotope": "75As", "quadrupole_coupling_size_MHz": 33.8, "highest_NQR_line_MHz": 17.1}}}, "structure": {"cell": {"a": 3.841, "b": 3.681, "c": 6.251, "beta": 96.36}, "sites": [["Fe", "2e", 0.2229, 0.25, 0.0008], ["Pd", "2e", 0.6982, 0.25, 0.6603], ["As", "2e", 0.761, 0.25, 0.2595]], "relaxed_in": "r²SCAN", "starting_structure": "a calculated one from the Alexandria database"}, "ground_state": {"method": "r²SCAN", "program": "dft", "energy_above_hull_meV_per_atom": 51, "magnetic_order": "antiferromagnetic"}, "notes_on_the_results": {"notes": ["In 10²¹ V/m², Vzz comes out as −3.75 (asymmetry 0.21) at Pd. That isn't given as a value, since it's what is left of large parts that cancel, on which our codes have disagreed.", "By Löwdin's projections, As's p orbital along the axis of Vzz holds 1.30 electrons, and the two across it 1.24 each on average. These counts move charge from anions to cations, so they compare only between sites with like neighbours, and to about 0.03 electron. In our tests an imbalance of under 0.2 electron followed the gradient poorly.", "At Fe, a coarser mesh of k-points may change the gradient by up to a quarter, or by 0.04 × 10²¹ V/m² where it is small.", "The remaining notes are on the crystal's structure and ground state.", "The crystal's relaxation began in space group P4/nmm with 6 atoms in the primitive cell, and didn't keep that symmetry.", "Another structure of this formula, one built by analogy in space group P-62m, lies 9 meV per atom below the crystal.", "Against the structure on which the magnetic orders were first compared, the lowest one's relaxation strains the crystal by up to 6.0% and shifts atoms by up to 0.24 Å."]}, "run_times": {"this_property": ["r²SCAN single point with electric field gradients, 2 runs (12 atoms, spin-polarised): 42 s (528 k-points) and 81 s (1,134 k-points) on 16 vCPUs (AMD EPYC).", "r²SCAN single point (12 atoms, 512 k-points, spin-polarised): 53 s on 16 vCPUs (AMD EPYC).", "Together these used 47 vCPU-minutes."]}}